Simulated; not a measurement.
{"formula": "RbKAgAs", "space_group": "P2_1/m", "property": "Bader charges", "method": {"name": "r²SCAN+rVV10, with Bader's analysis of the density", "program": "our DFT code", "known_error": "In our tests on over 100 crystals, our DFT code's and VASP's mean charges of an element differed by 0.01 e in the median, and by about 0.3 e at most, in perchlorates, where our DFT code's match a calculation with all the electrons."}, "notes": ["A Bader charge is not an oxidation state: in a salt it's usually smaller, and in an alloy it also counts how the atoms share the space.", "Our own script averages the atoms' charges, and gives any maximum of the density on a bond between two like atoms of a non-metal or metalloid to those atoms.", "The remaining notes are on the crystal's structure and ground state.", "The gap in r²SCAN+rVV10 is typically 20 to 30% too narrow, by our tests."], "structure": {"cell": {"a": 6.288, "b": 6.018, "c": 6.645, "beta": 104.08}, "sites": [["Rb", "2e", 0.4575, 0.25, 0.817], ["K", "2e", 0.8075, 0.25, 0.485], ["Ag", "2a", 0, 0, 0], ["As", "2e", 0.2427, 0.25, 0.2674]], "relaxed_in": "r²SCAN+rVV10", "starting_structure": "a calculated one from the Open Quantum Materials Database"}, "values": {"mean_charges_e": {"Rb": 0.72, "K": 0.75, "Ag": -0.25, "As": -1.22}, "mean_basin_volumes_Å3": {"Rb": 28.9, "K": 23.0, "Ag": 30.0, "As": 40.1}}, "ground_state": {"method": "r²SCAN+rVV10", "program": "our DFT code", "energy_above_hull_meV_per_atom": 1, "magnetic_order": "none"}, "run_times": {"this_property": ["Our DFT code, r²SCAN+rVV10 single point with Bader charges (8 atoms, 150 k-points): 40 s on 4 vCPUs (Intel Xeon)."]}}